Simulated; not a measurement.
{"formula": "FeIn2SbO7", "space_group": "Imma", "property": "Bader charges", "method": {"name": "r²SCAN+U (U = 2.5 eV on Fe), with Bader's analysis of the density", "program": "our DFT code", "known_error": "In our tests on over 100 crystals, our DFT code's and VASP's mean charges of an element differed by 0.01 e in the median, and by about 0.3 e at most, in perchlorates, where our DFT code's match a calculation with all the electrons."}, "notes": ["Sites are numbered by element in the order of the structure's list, and are given only where an element's atoms differ by 0.05 e or more.", "A Bader charge is not an oxidation state: in a salt it's usually smaller, and in an alloy it also counts how the atoms share the space.", "Our own script averages the atoms' charges, and gives any maximum of the density on a bond between two like atoms of a non-metal or metalloid to those atoms.", "The values leave out spin–orbit coupling.", "The remaining notes are on the crystal's structure and ground state.", "In our tests on oxides, the gap in r²SCAN with a U missed measured ones by 0.5 eV on average, and was about as often too wide as too narrow.", "r²SCAN+U can choose the wrong magnetic order, or give one to a crystal that really has none."], "values": {"mean_charges_e": {"Fe": 1.96, "In": 2.0, "Sb": 3.1, "O": -1.29}, "charges_of_unlike_sites_e": {"O1": -1.26, "O2": -1.34, "O3": -1.25, "O4": -1.3}, "mean_basin_volumes_Å3": {"Fe": 7.8, "In": 12.1, "Sb": 8.7, "O": 12.5}}, "structure": {"cell": {"a": 7.099, "b": 7.174, "c": 10.047}, "sites": [["Fe", "4c", 0.25, 0.25, 0.25], ["In", "4a", 0, 0, 0], ["In", "4d", 0.25, 0.25, 0.75], ["Sb", "4b", 0, 0, 0.5], ["O", "4e", 0, 0.25, 0.1502], ["O", "4e", 0, 0.25, 0.576], ["O", "4e", 0, 0.25, 0.8678], ["O", "16j", 0.2051, 0.0322, 0.372]], "relaxed_in": "r²SCAN+U (U = 2.5 eV on Fe)", "starting_structure": "a calculated one from the Alexandria database"}, "ground_state": {"method": "r²SCAN+U", "program": "our DFT code", "energy_above_hull_meV_per_atom": 84, "magnetic_order": "antiferromagnetic"}, "run_times": {"this_property": ["Our DFT code, r²SCAN+U single point with Bader charges (22 atoms, 144 k-points, spin-polarised): 39 s on 16 vCPUs (AMD EPYC)."]}}